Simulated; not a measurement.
{"formula": "HgSn2Br6", "space_group": "C2/m", "property": "Mössbauer parameters", "of": {"nucleus": "119Sn"}, "method": {"name": "r²SCAN+rVV10", "program": "dft", "known_error": "In our tests its isomer shifts missed 27 measured ones by 0.12 mm/s on average, and its splittings were typically a quarter off, and too large for tin(II)."}, "notes": ["The parameters are for atoms at rest. Velocities are for the γ ray of 23.87 keV. The splitting has the sign of eQVzz, for the excited level's tabulated quadrupole moment Q of −132 mb (Stone, IAEA, INDC(NDS)-0833, 2021).", "The isomer shift is against CaSnO₃ or SnO₂, from the density at the nucleus by a straight line that is fitted to the measured shifts of 27 sites. How well it ranks similar crystals hasn't been tested.", "Spin–orbit coupling is left out, which can move the gradients at and beside Hg and Sn. In our tests it moved some heavy elements' by next to nothing, and Bi's in Bi₂Se₃ by over half.", "The remaining notes are on the crystal's structure and ground state.", "The gap of a halide in r²SCAN+rVV10 is typically 25 to 35% too narrow, by our tests."], "caution": "The crystal's structure or ground state is in some doubt; see the notes after the results.", "values": {"sites": {"Sn": {"isomer_shift_mm_per_s": 3.92, "quadrupole_splitting_mm_per_s": 0.62, "Vzz_1e21_V_per_m2": -7.17, "asymmetry": 0.51, "Vzz_axis": "at 28° to its shortest bond (to Br)"}}}, "structure": {"cell": {"a": 14.71, "b": 4.245, "c": 8.816, "beta": 87.23}, "sites": [["Hg", "2a", 0, 0, 0], ["Sn", "4i", 0.3794, 0, 0.6316], ["Br", "4i", -0.0352, 0, 0.3009], ["Br", "4i", 0.2471, 0, 0.324], ["Br", "4i", 0.369, 0, 0.9476]], "relaxed_in": "r²SCAN+rVV10", "starting_structure": "a calculated one from the Alexandria database"}, "ground_state": {"method": "r²SCAN+rVV10", "program": "dft", "energy_above_hull_meV_per_atom": 15, "magnetic_order": "none"}, "notes_on_the_results": {"notes": ["By Löwdin's projections, Sn's valence shell holds 1.93 s and 1.51 p electrons, of which the p orbital along the axis of Vzz holds 0.55 electrons, and the two across it 0.48 each on average. These counts move charge from anions to cations, so they compare only between sites with like neighbours, and to about 0.03 electron. In our tests an imbalance of under 0.2 electron followed the gradient poorly. In a few test crystals an s electron was worth about +3.6 mm/s of shift, and a p electron −0.4.", "The remaining notes are on the crystal's structure and ground state.", "The crystal's relaxation moved far from the starting structure."]}, "run_times": {"this_property": ["r²SCAN+rVV10 single point with electric field gradients (9 atoms, 144 k-points): 34 s on 4 vCPUs (Intel Xeon).", "r²SCAN+rVV10 single point (9 atoms, 144 k-points): 57 s on 4 vCPUs (Intel Xeon).", "Together these used 6.1 vCPU-minutes."]}}